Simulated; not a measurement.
{"material": "amorphous SiO₂/largely crystalline HfO₂ with an oxide layer of 50% Ca and 50% Mg, at 10.9×10¹⁴ cations/cm²", "family": "thinner and thicker dipole layers between amorphous silica and largely crystalline hafnia", "design": {"dopant": "Ca", "codopant": "Mg", "share": 50, "cations": 12}, "added_cations_1e14_per_cm2": {"Ca": 5.44, "Mg": 5.44}, "method": "Learned potentials made this structure. NEP89 quenched the two films, and PET-MAD relaxed them, and then, with every mass set to 25 u, melted the middle of the stack at 5000 K, held it at 3200 K for 4.5 ps, cooled it to 1400 K in 9 ps and then to 100 K, and relaxed it. r²SCAN at 500 eV (PAW, Γ point, dipole correction) then relaxed it for up to 12 steps, towards 0.12 eV/Å. Atoms tagged 0 stayed where the potentials put them, and those tagged 2 moved as one body. The undoped stacks' and crystalline oxides' values were calculated beforehand in the DFT code, with the same PAW files. A threshold shift is the vacuum step of a blank, which is the same stack with a layer of HfO₂, less this stack's. The blank's layer has as many cations as this one. What HSE06 adds to the blank is taken from a blank with eight. No cell was tested for whether bonds still join the silica to the hafnia.", "check_against_measurements": "At this dose the method failed its check. With La, Al and Y, mean shifts from the blank were 0.37 V off, where predicting no shift gives 0.29, though the three came out in the measured order. From the stack with no layer, which wasn't the check's zero, they were 0.20 V off. The measured values were interpolated or scaled from other doses, and the other elements and quantities are unchecked at this one. No measured shift was compared for Ca. Measured with Mg alone, in other stacks: −0.2 V (Ritzenthaler et al., ICICDT 2015) and −0.5 V (Sato et al., VLSI Symposium 2008), both at unknown doses.", "limits": "There is no silicon channel, gate metal or fixed charge, and the layer was put at the interface by hand. The potentials have no explicit long-range electrostatics. PET-MAD's energies favour large dipoles more than r²SCAN's do, so it probably exaggerates differences between layers. The slab's free faces can set its gap. The melt's height is fixed by an assumed volume for each oxide, which the added thickness mostly repeats.", "note": "This is one small glass. Its step scatters from glass to glass by 0.6 to 1.2 V, depending on the layer, so only the mean of many is a prediction. A state's shares are as the DFT code divides it among the atoms, and another division would give other shares.", "zero_of_the_shifts": "The blank only adds HfO₂ to HfO₂, which should shift nothing, yet its vacuum step lies 0.41 ± 0.05 V from that of the stack with no layer, for an unknown cause. So the zero of these shifts is unsure by about that much, and those from the blank were mostly more negative than the measured ones.", "threshold_shift_of_all_cells_V": {"mean": -1.0, "standard_error": 0.08, "cells": 127, "mean_from_the_stack_with_no_layer": -0.579}, "r2SCAN": {"vacuum_step_hafnia_less_silica_eV": -0.298, "slab_gap_eV": 3.763, "highest_filled_state_shares": {"O": 0.93, "Si": 0.02, "Hf": 0.01, "Mg": 0.02, "Ca": 0.04}, "lowest_empty_state_shares": {"O": 0.6, "Si": 0.39, "Hf": 0.0, "Mg": 0.0, "Ca": 0.01}, "threshold_shift_V": -1.049, "largest_force_left_eV_per_angstrom": 0.111, "dopants": {"Ca": {"effective_coordination_number": 4.83, "oxygen_bond_angstrom": 2.335, "share_of_its_oxygens_on_Si": 0.44, "share_of_its_oxygens_on_Hf": 0.52}, "Mg": {"effective_coordination_number": 4.08, "oxygen_bond_angstrom": 1.986, "share_of_its_oxygens_on_Si": 0.65, "share_of_its_oxygens_on_Hf": 0.4}}, "Si_O_Si_bridges": 40, "oxygens_on_one_Si": 16, "O_O_bonds": 0}, "HSE06_on_that_structure": {"vacuum_step_hafnia_less_silica_eV": -0.437, "slab_gap_eV": 4.755}, "structure_from_the_learned_potentials": {"cell_angstrom": [10.5, 10.5, 29.0], "elements": "O Si Si Si O O O Si O O O O O O O Si O O Si Si O O Si O O Si O O Si O Si O Si O Si O O O Si O O O O O Si Si O O O Si O O O O Si O O Si O O O O O Si O Si O Si Si Si O O O O Hf O O O Hf Hf O Hf O Hf Hf O O Hf O O O O Hf O O O O Hf Hf O O O Hf O O Hf O O O O Hf O Hf Hf O O Hf Hf Hf O O O O O O O O O Hf O O Hf Hf Hf Hf O O O O Hf O O O O O O O O O O Mg Ca Mg Ca Ca O O Mg Ca O Ca Ca Mg O O Mg Mg O", "tags": "000101011001010100111011011100010111100000010000100101010111101011000101121212111112222212121112122222221121222112121211212212111121221211222111111111111111111111111111", "positions_angstrom": [[7.743, 0.365, 5.479], [9.655, 6.299, 8.098], [7.18, 1.645, 6.354], [10.026, 7.529, 10.856], [1.966, 5.513, 5.681], [2.905, 4.169, 9.657], [10.245, 7.582, 7.313], [2.122, 9.048, 10.157], [1.591, 10.48, 10.85], [6.762, 8.245, 5.285], [7.498, 1.3, 7.932], [5.803, 2.202, 13.106], [8.402, 5.485, 7.447], [3.986, 0.246, 13.697], [0.429, 5.288, 8.019], [5.066, 1.29, 14.278], [3.124, 0.401, 6.705], [3.268, 7.054, 7.443], [9.251, 10.121, 13.921], [3.839, 5.132, 10.635], [4.818, 4.149, 11.465], [9.973, 4.476, 5.728], [6.029, 3.688, 12.413], [8.413, 8.801, 14.313], [5.882, 6.712, 7.272], [6.075, 5.149, 15.237], [5.168, 7.626, 12.705], [7.273, 10.292, 10.063], [1.796, 0.036, 7.575], [5.55, 1.588, 6.155], [4.544, 6.226, 8.03], [9.656, 0.891, 10.214], [3.195, 3.532, 8.122], [9.347, 6.562, 9.669], [1.069, 2.978, 12.695], [2.059, 4.133, 13.176], [6.638, 3.943, 16.214], [1.057, 1.199, 8.47], [6.973, 10.341, 8.481], [4.412, 6.795, 5.145], [4.245, 4.676, 7.648], [9.366, 8.758, 5.293], [4.045, 2.17, 8.231], [1.019, 7.897, 10.374], [7.913, 9.271, 5.874], [8.308, 4.665, 6.05], [7.144, 5.593, 5.246], [2.264, 9.379, 8.621], [7.444, 3.569, 11.697], [2.872, 6.86, 5.866], [5.365, 10.351, 8.123], [4.658, 6.177, 9.642], [7.734, 9.245, 7.522], [3.549, 8.647, 10.735], [6.051, 6.814, 5.66], [1.032, 2.569, 10.981], [7.751, 3.126, 6.024], [8.633, 10.381, 10.961], [8.508, 0.335, 12.524], [2.615, 8.377, 13.105], [9.177, 8.877, 10.937], [1.903, 3.441, 7.11], [10.025, 3.399, 12.929], [0.908, 4.65, 6.587], [3.181, 6.173, 11.734], [3.73, 7.741, 12.103], [0.64, 10.018, 6.604], [0.274, 8.526, 6.113], [4.538, 0.976, 7.273], [0.74, 1.236, 10.111], [1.712, 7.989, 5.475], [6.209, 0.546, 15.19], [4.386, 5.235, 15.418], [2.094, 5.698, 22.034], [9.491, 1.784, 19.66], [10.068, 2.203, 21.827], [8.533, 3.589, 19.801], [2.095, 9.199, 22.036], [4.42, 1.934, 19.785], [5.48, 5.794, 19.738], [5.272, 2.278, 17.942], [9.299, 5.487, 19.807], [10.088, 6.895, 15.675], [3.561, 9.197, 23.434], [6.225, 0.454, 22.332], [7.341, 2.205, 22.035], [4.813, 5.703, 21.85], [6.225, 7.452, 22.332], [2.16, 3.065, 16.572], [4.856, 0.451, 23.806], [3.301, 0.352, 19.318], [7.671, 3.954, 23.851], [10.129, 9.011, 19.709], [4.296, 2.355, 15.275], [0.622, 4.131, 20.227], [7.338, 9.204, 22.037], [3.804, 6.822, 19.499], [3.561, 2.197, 23.434], [8.818, 2.202, 23.415], [10.11, 7.453, 23.781], [7.67, 0.455, 23.85], [10.066, 5.702, 21.827], [3.56, 5.697, 23.432], [4.813, 9.203, 21.851], [1.231, 7.814, 20.209], [3.918, 6.981, 17.144], [2.413, 7.447, 23.85], [5.994, 0.545, 20.204], [2.413, 3.948, 23.85], [4.856, 7.449, 23.807], [0.981, 0.448, 22.315], [3.19, 3.359, 18.991], [0.924, 7.089, 17.05], [0.981, 3.947, 22.312], [2.525, 8.378, 17.886], [2.412, 0.447, 23.855], [7.019, 3.515, 18.249], [8.818, 5.701, 23.414], [1.337, 3.956, 18.362], [5.863, 3.788, 20.124], [10.111, 3.949, 23.783], [6.346, 7.494, 20.304], [10.108, 0.452, 23.782], [4.856, 3.951, 23.808], [10.465, 8.815, 17.742], [4.814, 2.204, 21.851], [4.961, 8.929, 18.692], [7.293, 9.408, 17.523], [3.216, 8.728, 19.757], [5.036, 5.274, 17.854], [2.096, 2.196, 22.036], [4.028, 3.654, 16.893], [0.98, 7.448, 22.312], [8.817, 9.202, 23.414], [6.819, 9.324, 19.44], [7.34, 5.703, 22.035], [2.538, 0.037, 15.988], [8.841, 7.508, 19.694], [7.671, 7.452, 23.849], [6.225, 3.953, 22.333], [10.066, 9.202, 21.827], [2.37, 7.098, 15.557], [0.625, 0.36, 20.155], [8.608, 10.437, 19.744], [7.466, 5.533, 18.691], [6.744, 6.554, 15.53], [2.385, 5.532, 17.484], [0.262, 2.24, 18.232], [9.923, 6.65, 12.177], [1.45, 1.597, 13.426], [2.396, 1.75, 15.104], [4.68, 10.399, 17.008], [3.016, 8.925, 14.975], [8.242, 7.327, 16.992], [8.225, 2.434, 13.725], [0.201, 9.52, 13.535], [9.11, 0.79, 15.024], [1.976, 10.314, 12.913], [1.414, 0.318, 17.782], [8.105, 1.901, 17.934], [6.209, 8.53, 14.369], [9.291, 4.581, 11.262], [7.832, 0.524, 16.514], [6.294, 4.671, 13.691], [10.372, 5.581, 18.13], [9.975, 7.609, 13.914], [2.82, 5.638, 14.103], [4.63, 8.399, 15.949]]}, "structure_after_r2SCAN": {"cell_angstrom": [10.5, 10.5, 29.0], "elements": "O Si Si Si O O O Si O O O O O O O Si O O Si Si O O Si O O Si O O Si O Si O Si O Si O O O Si O O O O O Si Si O O O Si O O O O Si O O Si O O O O O Si O Si O Si Si Si O O O O Hf O O O Hf Hf O Hf O Hf Hf O O Hf O O O O Hf O O O O Hf Hf O O O Hf O O Hf O O O O Hf O Hf Hf O O Hf Hf Hf O O O O O O O O O Hf O O Hf Hf Hf Hf O O O O Hf O O O O O O O O O O Mg Ca Mg Ca Ca O O Mg Ca O Ca Ca Mg O O Mg Mg O", "tags": "000101011001010100111011011100010111100000010000100101010111101011000101121212111112222212121112122222221121222112121211212212111121221211222111111111111111111111111111", "positions_angstrom": [[7.743, 0.365, 5.479], [9.655, 6.299, 8.098], [7.18, 1.645, 6.354], [9.968, 7.394, 10.845], [1.966, 5.513, 5.681], [2.833, 4.12, 9.626], [10.245, 7.582, 7.313], [2.056, 8.937, 10.12], [1.504, 10.35, 10.822], [6.762, 8.245, 5.285], [7.498, 1.3, 7.932], [5.718, 1.931, 13.001], [8.402, 5.485, 7.447], [3.602, 0.276, 13.343], [0.429, 5.288, 8.019], [4.813, 1.027, 14.054], [3.124, 0.401, 6.705], [3.268, 7.054, 7.443], [9.089, 9.853, 13.865], [3.824, 5.006, 10.601], [4.794, 3.94, 11.315], [9.973, 4.476, 5.728], [5.967, 3.394, 12.278], [8.183, 8.545, 14.143], [5.882, 6.712, 7.272], [5.821, 4.72, 15.112], [5.131, 7.503, 12.538], [7.211, 10.213, 10.06], [1.796, 0.036, 7.575], [5.55, 1.588, 6.155], [4.544, 6.226, 8.03], [9.603, 0.655, 10.105], [3.195, 3.532, 8.122], [9.275, 6.483, 9.643], [0.838, 2.738, 12.64], [2.005, 3.708, 13.085], [6.47, 3.486, 15.994], [1.057, 1.199, 8.47], [6.973, 10.341, 8.481], [4.412, 6.795, 5.145], [4.245, 4.676, 7.648], [9.366, 8.758, 5.293], [4.045, 2.17, 8.231], [0.93, 7.797, 10.287], [7.913, 9.271, 5.874], [8.308, 4.665, 6.05], [7.144, 5.593, 5.246], [2.264, 9.379, 8.621], [7.381, 3.265, 11.573], [2.872, 6.86, 5.866], [5.365, 10.351, 8.123], [4.62, 6.112, 9.646], [7.734, 9.245, 7.522], [3.468, 8.446, 10.647], [6.051, 6.814, 5.66], [0.824, 2.454, 10.928], [7.751, 3.126, 6.024], [8.578, 10.223, 10.941], [8.49, 0.194, 12.488], [2.49, 8.176, 12.973], [9.073, 8.704, 10.96], [1.903, 3.441, 7.11], [9.866, 3.341, 12.911], [0.908, 4.65, 6.587], [3.138, 5.962, 11.754], [3.661, 7.578, 12.033], [0.64, 10.018, 6.604], [0.274, 8.526, 6.113], [4.538, 0.976, 7.273], [0.657, 1.101, 10.077], [1.712, 7.989, 5.475], [5.819, 0.093, 14.961], [4.135, 4.795, 15.216], [1.599, 5.067, 21.772], [9.044, 1.19, 19.401], [9.572, 1.572, 21.565], [8.084, 2.987, 19.585], [1.6, 8.568, 21.774], [3.968, 1.363, 19.519], [5.025, 5.198, 19.525], [4.829, 1.785, 17.699], [8.862, 4.874, 19.566], [9.682, 6.32, 15.481], [3.065, 8.566, 23.172], [5.73, -0.176, 22.07], [6.845, 1.575, 21.772], [4.317, 5.073, 21.588], [5.73, 6.821, 22.07], [1.762, 2.495, 16.368], [4.36, -0.18, 23.544], [2.887, -0.246, 18.993], [7.176, 3.324, 23.589], [9.692, 8.427, 19.43], [4.06, 2.048, 15.104], [0.148, 3.502, 19.971], [6.842, 8.573, 21.775], [3.351, 6.251, 19.295], [3.065, 1.566, 23.172], [8.322, 1.572, 23.153], [9.614, 6.822, 23.519], [7.174, -0.176, 23.588], [9.571, 5.071, 21.565], [3.064, 5.067, 23.17], [4.317, 8.572, 21.589], [0.781, 7.208, 19.932], [3.609, 6.522, 16.935], [1.917, 6.816, 23.588], [5.509, -0.1, 19.917], [1.917, 3.317, 23.588], [4.361, 6.818, 23.545], [0.485, -0.183, 22.053], [2.728, 2.804, 18.82], [0.558, 6.461, 16.82], [0.485, 3.317, 22.05], [2.088, 7.807, 17.603], [1.917, -0.184, 23.593], [6.6, 2.946, 18.023], [8.322, 5.071, 23.152], [0.902, 3.364, 18.114], [5.403, 3.178, 19.888], [9.616, 3.318, 23.521], [5.891, 6.899, 20.048], [9.613, -0.179, 23.52], [4.361, 3.32, 23.546], [10.044, 8.225, 17.47], [4.318, 1.574, 21.589], [4.508, 8.23, 18.348], [6.834, 8.851, 17.236], [2.748, 8.138, 19.505], [4.668, 4.748, 17.63], [1.6, 1.565, 21.774], [3.574, 3.226, 16.693], [0.485, 6.818, 22.05], [8.321, 8.571, 23.152], [6.366, 8.715, 19.161], [6.844, 5.072, 21.773], [2.251, -0.384, 15.712], [8.402, 6.916, 19.398], [7.175, 6.821, 23.587], [5.73, 3.322, 22.071], [9.57, 8.571, 21.565], [1.959, 6.551, 15.299], [0.183, -0.252, 19.882], [8.152, 9.821, 19.478], [7.042, 4.938, 18.517], [6.383, 6.147, 15.514], [2.055, 4.938, 17.215], [-0.183, 1.66, 17.978], [9.895, 6.439, 12.107], [0.967, 1.29, 13.321], [2.197, 1.345, 14.83], [4.311, 9.913, 16.776], [2.477, 8.395, 14.896], [7.943, 6.742, 16.93], [8.147, 2.291, 13.798], [0.048, 9.189, 13.589], [8.864, 0.467, 15.009], [1.769, 10.071, 12.861], [0.984, -0.215, 17.447], [7.651, 1.304, 17.742], [6.002, 8.137, 14.39], [9.166, 4.401, 11.169], [7.443, -0.009, 16.288], [6.191, 4.393, 13.553], [9.968, 4.979, 17.888], [9.71, 7.294, 13.857], [2.657, 5.29, 13.863], [4.19, 7.926, 15.682]]}, "run_times": ["melt and quench of 2 cells with the learned potential PET-MAD, 64 runs (168 atoms): 3,122 to 6,261 s each on 4 vCPUs (AMD EPYC, Intel Xeon).", "r²SCAN relaxation, 127 runs (168 atoms): 114 to 1,164 s each on 16 vCPUs (AMD EPYC, Intel Xeon).", "HSE06 single point, 4 runs (168 atoms): 612 to 856 s each on 16 vCPUs (AMD EPYC, Intel Xeon)."]}